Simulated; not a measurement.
{"formula": "Sc2Pd3Zn4", "space_group": "C2/m", "property": "optical response and colour of a metal", "method": {"name": "r²SCAN", "program": "dft", "known_error": "In our tests on 21 metals, its reflectance near 633 nm missed the measured one by 4 percentage points in the median, but by 19 to 28 in copper, TiN and AuAl₂, and in an earlier test by 38 in VN."}, "notes": ["The spectrum is that of independent particles, without local fields or spin–orbit coupling. The free electrons' damping isn't calculated, but taken as 0.1 eV. The transitions between bands are smeared by 0.1 eV, and their lifetimes, which would smooth peaks and dips, are left out.", "A reflectance is a flat surface's at normal incidence, and the colour is that of its mirror reflection in daylight. They and ε are means over polarisations. The film is free-standing and has that mean ε, and the sunlight is AM1.5G. The sphere is far smaller than the wavelength, and a value for a range is a mean over photon energy.", "The lowest plasmon is taken as the first energy at which ε₁ rises through zero with an ε₂ under 2, or under 5 if that zero is sharp. The strongest peak of energy loss can lie far higher. Over 8 eV ε₁ often grazes zero, so the plasmon can be many eV wide, and another zero could have counted. Its energy hasn't been tested against measurement."], "values": {"unscreened_plasma_energy_of_free_electrons_eV": 4.36, "least_unscreened_plasma_energy_over_polarisations_eV": 3.52, "polarisation_of_plasmon_and_onset": "in the direction in which the crystal conducts best", "lowest_plasmon_eV": 12.84, "interband_onset_eV": null, "reflectance_percent": {"450 nm": 49, "550 nm": 52, "633 nm": 57, "650 nm": 58}, "permittivity_at_633_nm": {"ε1": -3.7, "ε2": 17}, "interband_ε2": {"0.5 eV": 40, "0.75 eV": 40, "1 eV": 31, "1.25 eV": 32, "1.5 eV": 28, "2 eV": 16, "3 eV": 14, "5 eV": 7.5}, "plasmonic_quality_−ε1/ε2_at_633_nm": 0.22, "colour_CIELAB": {"L*": 78, "a*": 0, "b*": 4, "C*": 4}, "sunlight_absorbed_by_an_opaque_piece_percent": 41, "daylight_through_a_10_nm_film_percent": 28, "width_of_hyperbolic_range_eV": 0.0, "absorption_of_a_small_sphere_in_water_um2_per_um3": {"400 to 700 nm": 17, "700 to 1350 nm": 4.7}, "mean_interband_ε2_from_800_to_2500_nm": 33}, "structure": {"cell": {"a": 8.84, "b": 3.945, "c": 8.423, "beta": 107.65}, "sites": [["Sc", "4i", 0.3284, 0, 0.7675], ["Pd", "2a", 0, 0, 0], ["Pd", "4i", 0.333, 0, 0.4292], ["Zn", "4i", 0.0092, 0, 0.3501], ["Zn", "4i", 0.3358, 0, 0.1067]], "relaxed_in": "r²SCAN", "starting_structure": "a calculated one from the Alexandria database"}, "ground_state": {"method": "r²SCAN", "program": "dft", "energy_above_hull_meV_per_atom": 30, "magnetic_order": "none"}, "notes_on_the_results": {"notes": ["The free electrons' plasma energy is 4.36 eV (5.0 along b, 4.4 at 38° from a and 3.5 at 21° from c). The plasmon is given for light polarised in the direction in which the crystal conducts best. That polarisation's ε₁ first rises through zero at 1.10 eV, but with an ε₂ of 34 that is too damped to count as a plasmon. The lowest zero that is sharp, or has little loss, is the plasmon at 12.84 eV.", "For light polarised in the direction in which the crystal conducts best, the ε₂ of the transitions between bands is already over 1 at 0.3 eV, the lowest energy that is looked at, so no onset is given. A clear window, in which it stays under 1 just above the plasmon, is looked for only where the plasmon lies under 5 eV.", "At 633 nm, by axis, ε is −8.1 + 16i at 39° from c, −7.6 + 19i along b and 4.7 + 16i at 21° from a. Depending on the polarisation, the reflectance runs from 46 to 62%, a contrast of 16 points.", "The absorption of a small sphere of it in water has no strong, clear peak between 0.5 and 5 eV, but rises to 70 μm² per μm³ by 5 eV. The sphere's plasmon needs ε₁ near −3.5 and a small ε₂.", "From 0.82 eV to 3.75 eV, ε₁ is negative for one polarisation and positive for another, and that is the widest of several such stretches. But to count as hyperbolic it has to be larger in size than ε₂ in both, and no such range is 0.05 eV wide. Within that stretch it comes nearest at 1.40 eV, where ε is −14 + 34i at 45° from c and 9.8 + 23i at 28° from a."]}, "run_times": {"this_property": ["r²SCAN single point with independent-particle optics (9 atoms, 480 k-points, 240-point k-mesh for the optics, 132 bands, k·p interpolation between the k-points): 2.1 min on 4 vCPUs (AMD EPYC)."]}}